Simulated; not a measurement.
{"formula": "AgGaS2", "space_group": "I-42d", "property": "point defect", "of": {"defect": "F on S's site"}, "method": {"name": "r²SCAN supercell at one k-point, searched from several starting structures in PBEsol, corrected for its size, and set against HSE06's band edges, with the energies of the states that are stable or nearly so from a larger supercell of 96 atoms", "program": "VASP 6.6.1, with our DFT code for the band edges and the permittivity, and pydefect 0.10.1 for the correction", "known_error": "Twenty donors' levels were 0.15 eV from measured ones on average, but the seven deeper than 0.1 eV were 0.4 off and the worst 1.4; formation energies were 0.5 eV off for Schottky and Frenkel pairs, nearly all in halides, and a like calculation of neutral oxygen vacancies was 0.8 eV off; those tests had no larger supercell."}, "notes": ["F₂ is taken as no richer than at 1000 K and 1 bar, and all else is at 0 K.", "Only the nearest neighbours are listed, so longer bonds may be left out.", "The remaining notes are on the crystal's structure and ground state.", "r²SCAN puts Cu's and Ag's filled d levels too high, so such a compound's gap is typically 0.6 to 1.1 eV too narrow, and can close."], "structure": {"cell": {"a": 5.756, "c": 10.392}, "sites": [["Ag", "4a", 0, 0, 0], ["Ga", "4b", 0, 0, 0.5], ["S", "8d", 0.2893, 0.25, 0.125]], "relaxed_in": "r²SCAN", "starting_structure": "a calculated one from the Materials Project"}, "values": {"host_band_gap_eV": 2.25, "stable_charges": [1, -1], "transition_levels": [{"charges": "+1/-1", "above_valence_band_eV": 1.65, "below_conduction_band_eV": 0.6}], "formation_energy_with_fermi_level_at_valence_band_top_eV": {"+1": 0.05, "-1": 3.34}, "formation_energy_with_fermi_level_in_mid_gap_eV": 1.18, "growth_for_these_energies": {"favours_the_defect": "most", "chemical_potentials_from_elements_at_0_K_eV": {"F": -3.68, "S": -0.98}, "in_equilibrium_with": ["elemental Ag", "solid GaF₃ from the Materials Project", "solid GaS from the Materials Project"]}}, "ground_state": {"method": "r²SCAN", "program": "our DFT code", "energy_above_hull_meV_per_atom": 0, "magnetic_order": "none"}, "notes_on_the_results": {"notes": ["Charges from +1 to −1 were calculated, in a supercell of 48 atoms whose images lie 10.5 Å apart. There, at one mean-value k-point, away from Γ, VASP relaxed 28 defect structures with PBEsol, and then, with r²SCAN, the best at each charge that the defect held. A relaxation stops, often at its first step in the second functional, once it is predicted to gain under 4 meV more in the first or 8 meV in the second, and that gain is counted. One that runs out of steps may have up to 50 meV left. The size correction (after Kumagai and Oba) uses a static permittivity of 9.0 to 9.1 by axis. Each of two sites of S had its own search through the charges. The numbers here are for the site S, on which the defect costs least in r²SCAN, to within 0.05 eV, at a charge of −1.", "Aligned by the mean electrostatic potential, HSE06's valence-band top lies 0.49 eV below r²SCAN's, and its conduction-band bottom 0.22 eV above r²SCAN's, whose gap is 1.55 eV with the supercell's settings. Unless it is said below, a deep level stays put while those edges move, so its depth changes by that edge's shift.", "With r²SCAN, VASP also relaxed the states that are stable or nearly so in a larger supercell, of 96 atoms whose images lie 13.2 Å apart, and corrected them likewise. That changed their energies by +0.03 eV at +1, −0.08 eV at 0, +0.02 eV at 0 with the electron trapped and −0.01 eV at −1. The results include those changes, while the structures, the relaxation that follows a capture and any other state's energy are the first cell's. Counting from the valence-band top, the first cell alone gave (+1/−1) at 1.67 eV.", "The level (+1/−1) takes more than one electron at once (negative U), and there the charge 0 lies 0.31 eV higher with its electron self-trapped (and its self-interaction taken out).", "At a charge of +1, it has 2 Ga at 1.99 Å, where S had 2 Ga at 2.29 Å and 2 Ag at 2.56 Å (of which 2 Ag are now 3.66 to 3.75 Å away), and lies 0.8 Å off the site. At a charge of −1, it has 1 Ga at 1.82 Å and 2 Ag at 2.44 to 2.67 Å, where S had 2 Ga at 2.29 Å and 2 Ag at 2.56 Å (of which 1 Ga is now 2.85 Å away), and lies 1.1 Å off the site, and 2 Ag atoms have moved 0.7 to 1.0 Å towards the defect's site.", "The following capture's numbers are only for information, and aren't settled, since one of its two states is never stable. At a charge of 0 the defect can capture a hole from the valence-band top, which frees 1.96 eV. The atoms then move, by 10.6 amu^½ Å in mass-weighted distance, and give 0.99 eV to phonons, so the emission peaks at 0.97 eV. Of that relaxation, 0.07 eV is the correction for the cell's size, mostly for the ions' polarisation beyond it. The motion and its forces are only those within the cell. By the forces that set off that motion, the phonons' mean energy is 22 meV, and so the Huang–Rhys factor is 45. That makes the band 0.34 eV wide at half its height in the cold, and 0.55 eV at 300 K. The two states' parabolas cross 0.24 eV up, which is the classical barrier to capture without light. Any error in HSE06's gap passes into these energies. This capture is at the level (+1/0), 1.96 eV above the valence-band top and 0.29 eV below the conduction-band bottom. That isn't among the levels above, since the state at a charge of 0 misses being stable by 0.31 eV where it comes nearest. In that state the electron traps itself. 36% of its orbital is on one Ga, with 28% in all on three S nearby. The Ga's bond to F, of 1.99 Å, lengthens by 0.44 Å, and its 3 bonds to S, of 2.25 to 2.28 Å, lengthen by between 0.08 and 0.13 Å. The Ga moves 0.24 Å relative to those neighbours.", "The levels on the other site are only for information, and are from r²SCAN's energies in the first supercell, counted from HSE06's valence-band top. On S it costs as much in mid-gap, and has (+1/−1) at 1.71 eV.", "With the Fermi level at the valence-band top, the formation energy is 2.01 eV at a charge of 0. By these runs that charge is never stable.", "The remaining notes are on the crystal's structure and ground state.", "The crystal's relaxation began in space group Cc with 8 atoms in the primitive cell, and ended within 0.03 Å of the higher symmetry of space group I-42d."]}, "run_times": {"this_property": ["Our DFT code, r²SCAN single point, 2 runs (8 atoms): 5 s (60 k-points) and 11 s (245 k-points) on 4 vCPUs (AMD EPYC).", "Our DFT code, HSE06 single point with band energies (8 atoms, 60 k-points, bands at 5 k-points): 75 s on 16 vCPUs (AMD EPYC).", "Our DFT code, r²SCAN single point with band energies (8 atoms, 5×5×5 k-mesh, bands at 4 k-points): 12 s on 4 vCPUs (AMD EPYC).", "Our DFT code, r²SCAN DFPT Γ-point phonons, permittivity and Born charges with their ground state (8 atoms, 100 k-points, further k-points of its own for the field's response): 51 s on 16 vCPUs (AMD EPYC).", "pydefect, finite-size charge corrections, 32 runs: 2 to 4 s each on 4 vCPUs, summing to 78 s.", "Its runs, timed or not, include those on the perfect crystal, and any on an element, but not those behind its hull of competing phases."]}}